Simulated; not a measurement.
{"material": "amorphous SiO₂/largely crystalline HfO₂ with an oxide layer of 50% Ce and 50% Ge", "family": "dipole layers between amorphous silica and largely crystalline hafnia", "design": {"dopant": "Ge", "codopant": "Ce", "share": 50}, "added_cations_1e14_per_cm2": {"Ce": 3.63, "Ge": 3.63}, "method": "Learned potentials made this structure. NEP89 quenched the two films, and PET-MAD relaxed them, and then, with every mass set to 25 u, melted the middle of the stack at 5000 K, held it at 3200 K for 4.5 ps, cooled it to 1400 K in 9 ps and then to 100 K, and relaxed it. r²SCAN at 500 eV (PAW, Γ point, dipole correction) then relaxed it for up to 12 steps, towards 0.12 eV/Å. Atoms tagged 0 stayed where the potentials put them, and those tagged 2 moved as one body. The undoped stacks' and crystalline oxides' values were calculated beforehand in the DFT code, with the same PAW files. A threshold shift is the vacuum step of a blank, which is the same stack with a layer of HfO₂, less this stack's.", "check_against_measurements": "This method missed its check: for six elements, differences between mean shifts were 0.32 V off, where 0.25 was allowed and predicting no change gives 0.44. That supports a large change's direction, and not its size. The other quantities are unchecked. No measured shift was compared for Ce. No measured shift was compared for Ge.", "limits": "There is no silicon channel, gate metal or fixed charge, and the layer was put at the interface by hand. The potentials have no explicit long-range electrostatics. PET-MAD's energies favour large dipoles more than r²SCAN's do, so it probably exaggerates differences between layers. The slab's free faces can set its gap. The melt's height is fixed by an assumed volume for each oxide, which the added thickness mostly repeats.", "note": "This is one small glass. Its step scatters from glass to glass by 0.6 to 1.2 V, depending on the layer, so only the mean of many is a prediction. A state's shares are as the DFT code divides it among the atoms, and another division would give other shares.", "zero_of_the_shifts": "The blank only adds HfO₂ to HfO₂, which should shift nothing, yet its vacuum step lies 0.26 ± 0.05 V from that of the stack with no layer, for an unknown cause. So the zero of these shifts is unsure by about that much, and those from the blank were mostly more negative than the measured ones.", "threshold_shift_of_all_cells_V": {"mean": -0.392, "standard_error": 0.061, "cells": 122, "mean_from_the_stack_with_no_layer": -0.126}, "r2SCAN": {"vacuum_step_hafnia_less_silica_eV": -2.164, "slab_gap_eV": 0.801, "highest_filled_state_shares": {"O": 0.94, "Si": 0.06, "Hf": 0.0, "Ge": 0.0, "Ce": 0.0}, "lowest_empty_state_shares": {"O": 0.04, "Si": 0.0, "Hf": 0.0, "Ge": 0.0, "Ce": 0.96}, "threshold_shift_V": 0.556, "largest_force_left_eV_per_angstrom": 0.415, "dopants": {"Ce": {"effective_coordination_number": 4.71, "oxygen_bond_angstrom": 2.211, "share_of_its_oxygens_on_Si": 0.25, "share_of_its_oxygens_on_Hf": 0.55}, "Ge": {"effective_coordination_number": 4.17, "oxygen_bond_angstrom": 1.769, "share_of_its_oxygens_on_Si": 0.29, "share_of_its_oxygens_on_Hf": 0.53}}, "Si_O_Si_bridges": 42, "oxygens_on_one_Si": 11, "O_O_bonds": 0}, "structure_from_the_learned_potentials": {"cell_angstrom": [10.5, 10.5, 29.0], "elements": "O O O Si O Si O Si O O O Si Si O Si O Si O O Si O O O Si Si O O O Si Si O Si O Si O Si O Si O Si O O Si O Si O O O O Si O O O O O O O O O O Si O Si O Si O O O O O Si O Hf Hf O Hf O O O O O O Hf O Hf Hf O Hf O Hf O O O O O Hf Hf Hf O O Hf O Hf O O O O Hf Hf O O O Hf O O O Hf O O Hf O O O Hf O O O O O O Hf O Hf O O O Hf O O Hf O O Hf O O O O O Ge O O O O O Ce O O O Ce O Ce Ge Ge O O Ce Ge O", "tags": "111010011010001111101001000000111001010101100100101101010011110010001110222112122122121111221112111212121121212122121122212221212111212212121221111111111111111111111111", "positions_angstrom": [[2.299, 5.742, 9.711], [3.669, 4.953, 12.503], [4.406, 0.712, 9.746], [3.048, 6.274, 8.36], [4.668, 7.383, 12.284], [3.704, 4.766, 5.894], [3.866, 1.414, 7.405], [3.352, 6.534, 12.663], [0.79, 7.931, 9.599], [5.513, 8.206, 5.28], [7.074, 6.398, 11.566], [8.765, 9.824, 6.212], [5.03, 0.634, 8.222], [2.208, 0.648, 5.456], [2.863, 0.951, 10.266], [0.649, 5.064, 14.828], [5.617, 7.113, 8.909], [6.666, 8.868, 12.604], [8.672, 1.755, 9.681], [8.962, 6.721, 6.404], [0.069, 1.434, 11.687], [8.94, 5.704, 7.683], [10.147, 10.12, 5.368], [1.266, 6.712, 10.544], [7.987, 1.631, 8.199], [7.657, 6.452, 5.433], [0.04, 3.918, 8.841], [5.44, 9.821, 7.33], [5.764, 9.775, 5.723], [8.961, 4.293, 8.48], [0.282, 7.456, 13.743], [6.109, 7.72, 11.637], [1.443, 2.733, 6.913], [3.611, 1.467, 5.804], [2.461, 5.691, 5.292], [1.274, 1.166, 12.807], [8.666, 0.412, 7.402], [8.186, 9.436, 12.637], [1.766, 6.825, 7.538], [0.906, 9.461, 9.072], [6.324, 6.992, 7.477], [5.673, 5.621, 9.596], [1.15, 6.574, 14.794], [6.371, 1.542, 8.272], [6.106, 6.777, 5.872], [0.973, 10.317, 13.663], [8.414, 3.063, 7.55], [5.112, 5.533, 5.468], [2.189, 10.067, 9.816], [1.471, 6.856, 5.929], [6.069, 8.177, 10.054], [10.114, 10.188, 9.699], [4.819, 0.511, 5.128], [1.133, 7.537, 16.115], [8.879, 8.308, 6.809], [6.172, 3.974, 11.728], [3.632, 4.993, 7.515], [3.628, 3.132, 5.482], [2.655, 1.13, 11.873], [8.281, 0.173, 11.622], [9.456, 0.77, 10.702], [1.375, 2.361, 13.923], [1.202, 9.896, 5.874], [1.726, 8.403, 5.395], [6.776, 5.056, 10.675], [1.096, 9.805, 7.479], [4.09, 7.516, 8.558], [7.354, 10.024, 5.396], [8.057, 4.513, 9.837], [2.067, 2.243, 9.58], [1.248, 2.961, 8.397], [10.402, 6.494, 5.662], [4.298, 9.349, 23.438], [9.555, 9.344, 23.45], [5.445, 0.596, 23.872], [3.399, 9.358, 19.741], [1.923, 4.124, 19.917], [0.519, 2.344, 22.054], [9.082, 8.261, 11.958], [5.77, 5.848, 22.053], [5.441, 4.099, 23.867], [7.48, 5.845, 18.204], [4.294, 5.846, 23.438], [8.301, 2.344, 21.867], [6.06, 0.49, 18.527], [1.636, 0.596, 22.336], [8.794, 3.142, 15.596], [0.883, 7.603, 18.305], [2.538, 6.34, 17.966], [8.731, 5.908, 19.773], [0.522, 9.346, 22.055], [8.296, 5.848, 21.866], [1.978, 0.634, 20.183], [1.953, 7.555, 20.173], [5.848, 7.297, 16.44], [1.631, 7.595, 22.332], [6.044, 4.138, 18.681], [3.398, 2.228, 19.658], [7.235, 4.074, 20.251], [3.005, 0.601, 23.811], [0.849, 0.542, 18.284], [0.198, 7.591, 23.865], [3.398, 5.903, 19.727], [5.44, 7.597, 23.869], [8.786, 7.549, 15.847], [9.727, 4.139, 20.107], [8.259, 0.597, 23.829], [6.062, 7.679, 18.499], [4.295, 2.346, 23.44], [5.04, 2.349, 18.263], [3.044, 5.843, 21.849], [2.109, 9.325, 18.231], [1.632, 4.094, 22.333], [3.05, 9.357, 21.85], [4.938, 2.762, 14.045], [5.776, 9.349, 22.058], [8.833, 2.265, 19.885], [6.346, 1.13, 16.344], [3.001, 4.098, 23.806], [9.553, 2.342, 23.45], [0.516, 5.843, 22.05], [7.265, 7.584, 20.203], [8.256, 7.597, 23.823], [6.886, 4.097, 22.349], [0.198, 4.093, 23.868], [1.154, 3.823, 17.08], [3.048, 2.344, 21.849], [4.425, 4.065, 19.971], [3.002, 7.598, 23.801], [0.308, 1.021, 16.289], [8.703, 9.303, 19.711], [8.613, 5.735, 13.575], [9.55, 5.842, 23.449], [4.562, 0.581, 19.999], [8.255, 4.096, 23.823], [8.305, 9.354, 21.868], [0.347, 3.109, 15.485], [0.202, 0.593, 23.87], [4.964, 5.812, 18.308], [6.89, 0.598, 22.353], [7.359, 9.348, 18.243], [5.775, 2.346, 22.059], [6.885, 7.597, 22.35], [10.489, 2.397, 18.692], [8.605, 9.86, 14.129], [2.763, 6.705, 14.23], [2.636, 1.636, 17.864], [7.678, 2.371, 18.212], [9.614, 6.729, 12.592], [3.523, 4.152, 16.044], [2.195, 7.193, 11.774], [10.478, 5.985, 11.237], [9.821, 7.65, 19.811], [7.253, 0.642, 20.185], [4.117, 6.145, 16.169], [10.36, 5.733, 18.365], [4.54, 7.624, 19.955], [9.811, 0.45, 19.851], [4.193, 2.282, 15.998], [6.312, 3.917, 16.538], [7.713, 6.008, 15.55], [0.566, 4.108, 18.731], [7.417, 2.526, 16.444], [5.643, 5.5, 14.353], [4.865, 9.384, 18.188], [10.302, 9.49, 15.314], [5.169, 4.259, 13.177], [10.147, 9.308, 17.836]]}, "structure_after_r2SCAN": {"cell_angstrom": [10.5, 10.5, 29.0], "elements": "O O O Si O Si O Si O O O Si Si O Si O Si O O Si O O O Si Si O O O Si Si O Si O Si O Si O Si O Si O O Si O Si O O O O Si O O O O O O O O O O Si O Si O Si O O O O O Si O Hf Hf O Hf O O O O O O Hf O Hf Hf O Hf O Hf O O O O O Hf Hf Hf O O Hf O Hf O O O O Hf Hf O O O Hf O O O Hf O O Hf O O O Hf O O O O O O Hf O Hf O O O Hf O O Hf O O Hf O O O O O Ge O O O O O Ce O O O Ce O Ce Ge Ge O O Ce Ge O", "tags": "111010011010001111101001000000111001010101100100101101010011110010001110222112122122121111221112111212121121212122121122212221212111212212121221111111111111111111111111", "positions_angstrom": [[2.355, 5.724, 9.712], [3.927, 5.002, 12.309], [4.463, 0.707, 9.741], [3.048, 6.274, 8.36], [4.848, 7.485, 12.367], [3.704, 4.766, 5.894], [3.866, 1.414, 7.405], [3.556, 6.55, 12.584], [0.894, 7.976, 9.618], [5.513, 8.206, 5.28], [7.206, 6.473, 11.535], [8.765, 9.824, 6.212], [5.03, 0.634, 8.222], [2.208, 0.648, 5.456], [2.924, 1.014, 10.177], [0.747, 5.13, 15.002], [5.628, 7.138, 8.913], [6.884, 8.925, 12.574], [8.66, 1.756, 9.682], [8.962, 6.721, 6.404], [0.208, 1.587, 11.534], [8.94, 5.704, 7.683], [10.147, 10.12, 5.368], [1.409, 6.761, 10.534], [7.987, 1.631, 8.199], [7.657, 6.452, 5.433], [0.04, 3.918, 8.841], [5.44, 9.821, 7.33], [5.764, 9.775, 5.723], [8.961, 4.293, 8.48], [0.612, 7.461, 13.725], [6.256, 7.799, 11.623], [1.396, 2.765, 6.852], [3.611, 1.467, 5.804], [2.461, 5.691, 5.292], [1.405, 1.302, 12.634], [8.666, 0.412, 7.402], [8.393, 9.513, 12.7], [1.766, 6.825, 7.538], [0.934, 9.503, 9.071], [6.324, 6.992, 7.477], [5.726, 5.664, 9.635], [1.44, 6.554, 14.805], [6.371, 1.542, 8.272], [6.106, 6.777, 5.872], [1.088, 10.449, 13.475], [8.414, 3.063, 7.55], [5.112, 5.533, 5.468], [2.217, 10.14, 9.774], [1.471, 6.856, 5.929], [6.101, 8.223, 10.039], [10.136, 10.206, 9.715], [4.819, 0.511, 5.128], [1.666, 7.614, 16.022], [8.879, 8.308, 6.809], [6.397, 3.993, 11.728], [3.632, 4.993, 7.515], [3.628, 3.132, 5.482], [2.796, 1.216, 11.772], [8.463, 0.306, 11.761], [9.531, 0.845, 10.689], [1.614, 2.532, 13.685], [1.202, 9.896, 5.874], [1.726, 8.403, 5.395], [6.881, 5.124, 10.669], [1.096, 9.805, 7.479], [4.09, 7.516, 8.558], [7.354, 10.024, 5.396], [8.129, 4.543, 9.846], [2.144, 2.303, 9.486], [1.257, 3.004, 8.341], [10.402, 6.494, 5.662], [5.237, 9.423, 23.213], [10.493, 9.418, 23.225], [6.383, 0.67, 23.647], [4.249, 9.463, 19.52], [2.82, 4.151, 19.638], [1.457, 2.418, 21.829], [9.338, 8.389, 11.991], [6.709, 5.922, 21.828], [6.379, 4.172, 23.642], [8.323, 5.944, 18.004], [5.233, 5.919, 23.213], [9.239, 2.418, 21.642], [6.906, 0.574, 18.352], [2.574, 0.67, 22.111], [9.529, 2.565, 15.251], [1.678, 7.719, 18.137], [3.361, 6.492, 17.774], [9.63, 5.944, 19.544], [1.46, 9.419, 21.83], [9.234, 5.921, 21.642], [2.858, 0.724, 19.979], [2.833, 7.645, 19.97], [6.582, 7.387, 16.242], [2.569, 7.668, 22.107], [6.837, 4.294, 18.402], [4.333, 2.349, 19.534], [8.117, 4.085, 19.929], [3.943, 0.674, 23.586], [1.66, 0.614, 18.12], [1.136, 7.664, 23.64], [4.281, 6.03, 19.532], [6.379, 7.67, 23.644], [9.461, 7.684, 15.881], [10.649, 4.177, 19.864], [9.197, 0.67, 23.604], [6.894, 7.811, 18.303], [5.234, 2.419, 23.215], [5.923, 2.441, 18.139], [3.982, 5.916, 21.624], [2.914, 9.417, 18.017], [2.57, 4.168, 22.108], [3.988, 9.43, 21.625], [4.993, 2.86, 14.003], [6.714, 9.423, 21.834], [9.655, 2.38, 19.6], [6.874, 1.175, 16.113], [3.94, 4.171, 23.581], [10.491, 2.415, 23.225], [1.454, 5.917, 21.825], [8.153, 7.679, 19.977], [9.194, 7.67, 23.598], [7.825, 4.17, 22.124], [1.136, 4.167, 23.643], [2.247, 3.873, 16.755], [3.987, 2.417, 21.624], [5.315, 4.207, 19.802], [3.94, 7.672, 23.576], [1.296, 0.998, 16.112], [9.565, 9.42, 19.491], [8.848, 5.843, 13.488], [10.488, 5.916, 23.224], [5.444, 0.654, 19.833], [9.193, 4.169, 23.598], [9.243, 9.427, 21.643], [0.958, 3.004, 15.442], [1.14, 0.667, 23.645], [5.815, 5.994, 18.142], [7.829, 0.671, 22.128], [8.202, 9.454, 18.028], [6.713, 2.42, 21.834], [7.824, 7.671, 22.125], [11.177, 2.555, 18.157], [8.817, 9.828, 14.217], [3.016, 6.516, 14.17], [3.492, 1.701, 17.77], [8.528, 2.088, 17.913], [9.877, 6.852, 12.57], [4.821, 4.268, 16.542], [2.402, 7.244, 11.719], [10.651, 6.028, 11.245], [10.674, 7.709, 19.606], [8.144, 0.689, 20.0], [4.713, 6.288, 15.998], [11.25, 5.775, 18.124], [5.41, 7.751, 19.787], [10.694, 0.616, 19.659], [4.704, 2.292, 16.028], [7.448, 3.994, 16.357], [8.331, 6.102, 15.525], [1.504, 4.163, 18.398], [8.134, 2.392, 16.198], [5.905, 5.509, 14.278], [5.676, 9.476, 17.976], [10.683, 9.529, 15.217], [5.354, 4.302, 13.101], [10.919, 9.44, 17.741]]}, "run_times": ["melt and quench of 2 cells with the learned potential PET-MAD, 64 runs (168 atoms): 2,917 to 5,629 s each on 4 vCPUs (AMD EPYC, Intel Xeon).", "r²SCAN relaxation, 128 runs (168 atoms): 474 to 12,619 s each on 16 vCPUs (AMD EPYC, Intel Xeon).", "HSE06 single point, 4 runs (168 atoms): 518 to 1,249 s each on 16 vCPUs (AMD EPYC, Intel Xeon)."]}